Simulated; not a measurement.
{"formula": "AgAlS2", "space_group": "I-42d", "property": "relaxed structure and ground state", "method": {"name": "r²SCAN", "program": "ABINIT 10.8.3", "in_general": "The crystal is relaxed with density functional theory in ABINIT, a plane-wave PAW code, using r²SCAN, a meta-GGA functional, with spin. DFT starts from a learned potential's guess (PET-MAD or PET-OMat) where that lies near the starting structure, and from the starting structure too where the guess goes far. A few collinear magnetic orders are tried wherever a moment survives, and the relaxation keeps the starting symmetry unless such an order lowers it. All this is at 0 K, for perfectly ordered crystals, without zero-point energy, spin–orbit coupling, a Hubbard U or long-range dispersion forces. ABINIT's PAW files are the JTH set, which was made with PBE."}, "values": {"volume_Å3_per_atom": 21.21, "density_g_per_cm3": 3.89, "formation_energy_eV_per_atom": -0.914, "band_gap_eV": 2.47, "least_direct_gap_eV": 2.48, "magnetic_order": "none"}, "structure": {"cell": {"a": 5.726, "c": 10.351}, "sites": [["Ag", "4a", 0, 0, 0], ["Al", "4b", 0, 0, 0.5], ["S", "8d", 0.2954, 0.25, 0.125]], "relaxed_in": "r²SCAN", "starting_structure": "a measured one from the Crystallography Open Database", "before_relaxation": {"space_group": "I-42d", "cell": {"a": 5.695, "c": 10.26}, "sites": [["Ag", "4a", 0, 0, 0], ["Al", "4b", 0, 0, 0.5], ["S", "8d", 0.3, 0.25, 0.125]]}}, "measured": ["Measured at an unlisted temperature: a = 5.695 Å and c = 10.260 Å (Hahn et al., Zeitschrift für anorganische und allgemeine Chemie, 1953; COD 1509153). The relaxed volume is 2.0% larger. In the measured cell, the relaxed fractional coordinates put every atom within 0.03 Å of its measured place."], "notes_on_the_results": {"notes": ["Relaxed AgAlS₂: space group I-42d, 8 atoms in the primitive cell, 21.21 Å³ per atom, 3.89 g/cm³", "Neighbours: Ag has 4 S at 2.57 Å [AgS₄ tetrahedron, angles 105 to 119°]. Al has 4 S at 2.26 Å [AlS₄ tetrahedron]. S has 2 Al at 2.26 Å (117° apart) and 2 Ag at 2.57 Å. The shortest Ag–Ag distance is 3.86 Å, Ag–Al 3.86 Å and Al–Al 3.86 Å.", "Formation energy: −0.914 eV per atom, from fcc Ag (space group Fm-3m), fcc Al (space group Fm-3m) and orthorhombic S₈ (space group Fddd).", "Magnetism: no moments survive from a start with parallel spins.", "Band gap (r²SCAN): 2.47 eV, indirect, from a point near k = (0.57, 0, 0) to Γ. The least direct gap is 2.48 eV, at Γ. Here k is in the reciprocal axes of the conventional cell."]}, "run_times": {"this_calculation": ["ABINIT, r²SCAN single point, 2 runs (8 atoms): 80 s (32 k-points, spin-polarised, light settings) and 1.8 min (147 k-points) on 16 vCPUs (AMD EPYC).", "The learned potential PET-OMat, finite-difference Hessian to precondition DFT's relaxation (8 atoms): 6 s on 4 vCPUs (Intel Xeon).", "ABINIT, r²SCAN relaxation (8 atoms, 32 k-points, 3 steps): 3.7 min on 16 vCPUs (AMD EPYC).", "ABINIT, r²SCAN single point with band energies (8 atoms, 75 k-points, bands at 69 k-points): 2.5 min on 16 vCPUs (AMD EPYC).", "Together these used 2.5 vCPU-hours."]}}